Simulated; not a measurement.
{"formula": "LaTaN3", "space_group": "C2/m", "property": "refractive index and optical absorption", "method": {"name": "r²SCAN by independent particles, moved to HSE06's gap, without excitons, local fields, phonons or spin–orbit coupling", "program": "dft", "known_error": "In our tests on 54 crystals with direct gaps over 1.2 eV, it missed the refractive index measured below the gap by 3% on average, while Abbe numbers were about a quarter too high, and absorption near the edge was often only half the measured."}, "notes": ["r²SCAN misplaces the f levels of La, so the transitions from or to them are unreliable.", "The onsets share the error of HSE06's gap. In our tests on 150 semiconductors to which it gave 1 to 4 eV, HSE06 missed the measured gap by 0.3 eV on average, and was up to about 1 eV too narrow in ionic ones.", "Coordinates of k are in the reciprocal axes of the conventional cell.", "The remaining notes are on the crystal's structure and ground state.", "The gap in r²SCAN is typically 20 to 30% too narrow, by our tests."], "caution": "The crystal's structure or ground state is in some doubt; see the notes after the results.", "structure": {"cell": {"a": 14.783, "b": 3.755, "c": 5.989, "beta": 107.05}, "sites": [["La", "4i", 0.0903, 1, 0.2906], ["Ta", "4i", 0.3388, 1, 0.1221], ["N", "4i", 0.1906, 1, 0.0249], ["N", "4i", 0.3705, 1, 0.4495], ["N", "4i", 0.4639, 1, 0.0497]], "relaxed_in": "r²SCAN", "starting_structure": "a calculated one from the Alexandria database"}, "values": {"refractive_index_at_long_wavelengths": 2.67, "electronic_permittivity": 7.14, "refractive_index_at_589_nm": 2.9, "refractive_index_at_589_nm_by_polarisation": {"along b": 2.71, "at 42° from c": 2.76, "at 25° from a": 3.2}, "birefringence_at_long_wavelengths": 0.313, "birefringence_at_589_nm": 0.495, "abbe_number": null, "onset_of_direct_absorption_at_1_per_μm_eV": 2.76, "onset_above_band_gap_eV": 0.23, "onset_of_direct_absorption_at_10_per_μm_eV": 3.04, "direct_absorption_at_589_nm_per_μm": 0, "efficiency_of_an_ideal_solar_cell_0.5_μm_thick_by_direct_absorption_percent": 6.9}, "ground_state": {"method": "r²SCAN", "program": "dft", "energy_above_hull_meV_per_atom": 81, "magnetic_order": "none"}, "notes_on_the_results": {"notes": ["Every transition is moved up by 0.61 eV, which makes the least direct gap 2.75 eV, as in HSE06. The band gap in HSE06 is 2.54 eV, and without phonons nothing is absorbed between the two.", "The transition across r²SCAN's least direct gap, at a point near k = (0.61, 0, −0.2), is weak: its Kane energy 2|p|²/m is 0.39 eV, as a mean over polarisations. The first transition at that point whose mean Kane energy is 1 eV or more lies 0.80 eV higher.", "Some polarisation reaches 1 per μm at 2.75 eV, and at 2.98 eV all of them do, a spread of 0.23 eV. The first polarisation lies at 28° from c and the last at 48° from a, 87° apart.", "Up to 10 eV, the mean ε₂, smoothed by 0.1 eV, has peaks of 6.6 at 3.5 eV, 7.9 at 4.3 eV and 8.8 at 5.5 eV.", "The mean index rises by 0.2449 from 656 to 486 nm, for an Abbe number of 7.8, which doesn't count, since the crystal absorbs at or near those wavelengths.", "Sunlight (AM1.5G) offers 5.7 mA/cm² above the band gap of 2.54 eV, of which a film 500 nm thick on a mirror, with no reflection at its front, absorbs 3.4 by direct transitions. With only the radiative loss of a perfect absorber with that gap, a film's efficiency would be 6.9%.", "The remaining notes are on the crystal's structure and ground state.", "The crystal's relaxation began in space group P-1 with 10 atoms in the primitive cell, and ended within 0.03 Å of the higher symmetry of space group C2/m.", "Another structure of this formula, one from the Materials Project in space group P2_1/c, lies 22 meV per atom below the crystal."]}, "run_times": {"this_property": ["HSE06 single point with band energies (10 atoms, 72 k-points, bands at 9 k-points): 10 s on 16 vCPUs (AMD EPYC).", "r²SCAN single point with independent-particle optics (10 atoms, 120 k-points, 30-point k-mesh for the optics, 107 bands, k·p interpolation between the k-points): 92 s on 4 vCPUs (Intel Xeon).", "r²SCAN single point with independent-particle optics (10 atoms, 120 k-points, 1 k-point for the optics, 50 empty bands): 39 s on 4 vCPUs (Intel Xeon).", "Together these used 11 vCPU-minutes."]}}